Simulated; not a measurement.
{"formula": "TiNiPtGa", "space_group": "F-43m", "property": "orbital make-up of the electronic states", "method": {"name": "r²SCAN, with Löwdin's projections of the states", "program": "our DFT code", "known_error": "In our tests on 61 crystals, our DFT code and VASP agreed within 0.05 eV on a centre and 1 point on a share nine times in ten, but another choice of orbitals often changes a share by 10 to 60% of itself, and typically moves a centre by 0.1 eV, or by 0.3 for an early metal's d and 0.7 for a metal's p."}, "notes": ["Our DFT code projects the states on free atoms' orbitals, made orthogonal by Löwdin's method, and our own script averages over energy, so counts and shares are approximate.", "A shell's centre is the mean energy of the middle 80% of its filled states, over all its element's atoms, and its marks are the means around their 10% and 90% points. Its count includes its share of the bonds, so a formally empty shell has one too.", "Energies are from the Fermi level, and states are counted down to −12 eV, or −17 for Ti 3d, Ga 4s and Ga 4p. A shell may have gaps between its marks, so its centre is a mean and needn't be a level. Weight in a distant band can pull a mark far out, and the centre too.", "Densities of states are of both spins, and are converged to about 5%, except beside narrow peaks and in dips. Those at the Fermi level are averaged over about 0.1 eV, so beside a steep edge they take in its tail.", "The rest of the states lies in shells that aren't named, such as most elements' outer s, or in no orbital, as between the atoms. Most metals' empty p shells aren't projected on, so their neighbours' counts and shares take in part of that weight.", "These states are calculated without spin–orbit coupling, which would split Pt 5d."], "values": {"filled_shells": {"Ti 3d": {"electrons_per_atom": 2.8, "centre_eV": -2.83, "lower_mark_eV": -5.9, "upper_mark_eV": -0.4}, "Ni 3d": {"electrons_per_atom": 8.9, "centre_eV": -1.93, "lower_mark_eV": -3.3, "upper_mark_eV": -0.6}, "Pt 5d": {"electrons_per_atom": 8.9, "centre_eV": -4.55, "lower_mark_eV": -6.0, "upper_mark_eV": -2.3}, "Ga 4s": {"electrons_per_atom": 1.2, "centre_eV": -7.87, "lower_mark_eV": -9.7, "upper_mark_eV": -2.8}, "Ga 4p": {"electrons_per_atom": 2.7, "centre_eV": -4.15, "lower_mark_eV": -6.8, "upper_mark_eV": -1.0}}, "states_at_the_fermi_level_per_eV_per_atom": 0.78, "mean_states_per_eV_per_atom_in_ranges_from_the_fermi_level": {"−1.5 to 0 eV": 0.55, "−0.3 to 0 eV": 0.69, "0 to 0.3 eV": 0.8, "0 to 1.5 eV": 0.93}, "shares_at_the_fermi_level_percent": {"Ti 3d": 39, "Ni 3d": 33, "Pt 5d": 11, "Ga 4p": 11, "Ga 4s": 1, "the rest": 6}, "states_at_the_fermi_level_per_eV_per_atom_of_its_element": {"Ti 3d": 1.2, "Ni 3d": 1.01, "Pt 5d": 0.35, "Ga 4s": 0.036, "Ga 4p": 0.34}}, "structure": {"cell": {"a": 6.062}, "sites": [["Ti", "4a", 0, 0, 0], ["Ni", "4c", 0.25, 0.25, 0.25], ["Pt", "4d", 0.75, 0.75, 0.75], ["Ga", "4b", 0.5, 0.5, 0.5]], "relaxed_in": "r²SCAN", "starting_structure": "a calculated one from the Open Quantum Materials Database"}, "ground_state": {"method": "r²SCAN", "program": "our DFT code", "energy_above_hull_meV_per_atom": 51, "magnetic_order": "none"}, "notes_on_the_results": {"notes": ["Within 1.5 eV of the Fermi level the density of states, per eV and atom and averaged over about 0.1 eV, is highest (1.86) at +1.30 eV. Within 1.5 eV of the Fermi level it is lowest (0.093) at −1.15 eV."]}, "run_times": {"this_property": ["Our DFT code, r²SCAN single point with density of states (4 atoms, 10×10×10 k-mesh, 19×19×19 k-mesh for the density of states): 25 s on 4 vCPUs (Intel Xeon)."]}}